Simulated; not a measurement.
{"formula": "TiGeO4", "space_group": "Cmmm", "property": "lattice thermal conductivity", "of": {"temperature_K": 600}, "method": {"name": "the phonons' Boltzmann equation with three-phonon, four-phonon and isotope scattering, and wave-like tunnelling between branches, on forces from r²SCAN", "program": "The DFT code, phono3py 4.13 and FourPhonon 1.3, with our own scripts for the force constants", "known_error": "In our test of r²SCAN near 300 K on 7 crystals with such strongly damped phonons, it was typically a factor of 1.4 from the measured value, and mostly too low."}, "notes": ["The crystal is taken as perfectly ordered, and any mixing of its elements on one kind of site, as in a solid solution, would usually lower the conductivity, and greatly if their masses differ widely.", "The conductivity is a mean over directions, for the perfect lattice as it is at 0 K, whether or not that survives to this temperature.", "The force constants were fitted to the forces in 156 randomly displaced supercells, with Born charges found by perturbation theory with r²SCAN.", "The strongest bonds set the cubic forces' share, which says little of a loosely held atom.", "The carriers' medians are weighted by the heat that each mode carries, and that of the free path needn't be the product of the other two. These medians follow whichever modes still carry the heat, so more scattering can raise them.", "The carriers' speed along a direction is only its part that way, and the figures that name no direction are of the mean.", "Branches are counted from the lowest at each wavevector.", "The phonons' mesh has 1,666 wavevectors, and a listed mode's share of the heat is that of all its equivalent wavevectors together. The modes nearest Γ also stand for the longer waves that the mesh misses, so their shares, and those of the lowest frequencies, depend on the mesh.", "Tunnelling between branches is in the conductivity, and is left out of the shares of the heat and of the medians.", "The grains' walls are taken to scatter every phonon. The values by axis within one grain have the bulk crystal's tunnelling.", "Wavevectors q are in the reciprocal axes of the conventional cell.", "The remaining notes are on the crystal's structure and ground state.", "The gap in r²SCAN is typically 20 to 30% too narrow, by our tests."], "caution": "Some of these results are doubtful; see the notes after them.", "structure": {"cell": {"a": 6.384, "b": 6.42, "c": 2.894}, "sites": [["Ti", "2a", 0, 0, 0], ["Ge", "2c", 0.5, 0, 0.5], ["O", "4h", 0.2002, 0, 0.5], ["O", "4i", 0, 0.3098, 0]], "relaxed_in": "r²SCAN", "starting_structure": "a calculated one, made by putting other elements into a structure from the Materials Project or the Crystallography Open Database and relaxing it with the learned potential PET-OMat"}, "values": {"conductivity_W_per_m_K": 8.7, "conductivity_by_axis_W_per_m_K": {"a": 5.9, "b": 7.5, "c": 13}, "isotopically_pure_conductivity_W_per_m_K": 8.8, "conductivity_in_100_nm_grains_W_per_m_K": 7.0, "conductivity_by_axis_within_one_100_nm_grain_W_per_m_K": {"a": 4.6, "b": 6.1, "c": 10}, "frequency_below_which_heat_is_carried_in_100_nm_grains_cm-1": {"50%": 176, "90%": 403}, "percent_of_heat_by_the_lowest_three_branches_in_100_nm_grains": 58, "lattice_thermal_diffusivity_mm2_per_s": 2.3, "isochoric_heat_capacity_MJ_per_m3_K": 3.81, "heat_carriers": {"median_free_path_nm": 8.1, "median_speed_km_per_s": 4.6, "median_lifetime_ps": 1.6, "percent_of_heat_capacity_that_carries_half_the_heat": 1.9}, "heat_carriers_along_the_best_direction": {"median_speed_km_per_s": 4.4, "median_lifetime_ps": 1.3, "percent_of_heat_capacity_that_carries_half_the_heat": 1.6}, "heat_carriers_along_the_worst_direction": {"median_speed_km_per_s": 3.3, "median_lifetime_ps": 2.3, "percent_of_heat_capacity_that_carries_half_the_heat": 0.49}, "frequency_below_which_heat_is_carried_cm-1": {"50%": 142, "90%": 375}, "percent_of_heat_by_frequency_cm-1": {"0 to 50": 14, "50 to 100": 23, "100 to 150": 15, "150 to 200": 13, "200 to 250": 13, "250 to 300": 6, "300 to 350": 4, "350 to 400": 4, "400 to 450": 3, "over 450": 5}, "percent_of_heat_by_branch": {"1": 24, "2": 19, "3": 23, "4": 9, "5": 7, "6": 3, "7 to 18": 15}, "modes_that_carry_the_most_heat": [{"branch": 3, "at": "q = (0, 0, 1/17)", "equivalent_wavevectors": 2, "frequency_cm-1": 70, "speed_km_per_s": 10, "lifetime_ps": 18, "percent_of_heat": 3.4}, {"branch": 1, "at": "q = (0, 1/7, 0)", "equivalent_wavevectors": 2, "frequency_cm-1": 24, "speed_km_per_s": 3.3, "lifetime_ps": 110, "percent_of_heat": 2.3}, {"branch": 1, "at": "q = (0, 1/7, 1/17)", "equivalent_wavevectors": 4, "frequency_cm-1": 44, "speed_km_per_s": 4.8, "lifetime_ps": 27, "percent_of_heat": 2.0}, {"branch": 3, "at": "q = (1/7, 1/7, 1/17)", "equivalent_wavevectors": 8, "frequency_cm-1": 109, "speed_km_per_s": 8.7, "lifetime_ps": 4.5, "percent_of_heat": 2.0}, {"branch": 1, "at": "q = (1/7, 0, 0)", "equivalent_wavevectors": 2, "frequency_cm-1": 24, "speed_km_per_s": 3.3, "lifetime_ps": 90, "percent_of_heat": 2.0}, {"branch": 2, "at": "q = (0, 0, 1/17)", "equivalent_wavevectors": 2, "frequency_cm-1": 37, "speed_km_per_s": 5.2, "lifetime_ps": 35, "percent_of_heat": 1.7}, {"branch": 3, "at": "q = (0, 1/7, 1/17)", "equivalent_wavevectors": 4, "frequency_cm-1": 94, "speed_km_per_s": 9.1, "lifetime_ps": 6.2, "percent_of_heat": 1.7}, {"branch": 2, "at": "q = (1/7, 0, 0)", "equivalent_wavevectors": 2, "frequency_cm-1": 41, "speed_km_per_s": 5.2, "lifetime_ps": 26, "percent_of_heat": 1.5}], "heat_capacity_weighted_anharmonic_linewidth_percent_of_frequency": 5.5, "cubic_forces_at_classical_thermal_displacements_percent_of_harmonic": 17, "four_phonon_percent_of_heat_carrying_phonons_scattering": 13, "tunnelling_percent_of_conductivity": 10}, "ground_state": {"method": "r²SCAN", "program": "dft", "energy_above_hull_meV_per_atom": 15, "magnetic_order": "none"}, "notes_on_the_results": {"notes": ["The conductivity would be 14% higher without four-phonon scattering, and unchanged in the relaxation-time approximation.", "Our own correction for the longest sound waves, which phono3py's mesh samples poorly, gives 10% of the conductivity.", "Tunnelling isn't calculated again for the mean values without four-phonon scattering, with one isotope of each element and in grains, but is held at 0.83 W/(m K).", "By the fitted force constants, the lowest optical mode at Γ is 136 cm⁻¹, moving the atoms mostly along c, with 73% of its kinetic energy on Ti and 19% on Ge; and the lowest mode of the waves that double the cell, at the zone-boundary point q = (1, 0, 0), is 115 cm⁻¹, with 54% of its kinetic energy on Ge, 33% on Ti and 12% on O.", "At 600 K its phonons are strongly damped. Heat then also shifts their frequencies, which is left out, and can change the value by a third or more.", "A separate calculation of its harmonic spectrum, by frozen waves, found no imaginary mode at its own wavevectors."]}, "run_times": {"this_property": ["Drawing of randomly displaced supercells: 1 s on 4 vCPUs (AMD EPYC).", "r²SCAN single point, 156 runs: from 8 s (18 atoms, 36 k-points) to 40 s (30 atoms, 24 k-points) on 4 vCPUs, summing to 43 min.", "r²SCAN single point, 4 runs: from 8 s (18 atoms, 100 k-points) to 16 s (30 atoms, 4×4×4 k-mesh) on 16 vCPUs (AMD EPYC), summing to 46 s.", "r²SCAN DFPT permittivity and Born charges with their ground state (6 atoms, 252 k-points, further k-points of its own for the field's response): 15 s on 4 vCPUs (AMD EPYC 9R45).", "phono3py and FourPhonon, phonon Boltzmann transport with three-phonon scattering and randomly sampled four-phonon processes, after a fit of force constants to given forces (6 atoms, 1,666 three-phonon q-points): 8.5 min on 16 vCPUs (AMD EPYC).", "Together these used 5.3 vCPU-hours."]}}